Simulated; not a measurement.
{"formula": "Nb5Mn3", "space_group": "P4/mmm", "property": "orbital make-up of the electronic states", "method": {"name": "r²SCAN, with Löwdin's projections of the states", "program": "our DFT code", "known_error": "In our tests on 61 crystals, our DFT code and VASP agreed within 0.05 eV on a centre and 1 point on a share nine times in ten, but another choice of orbitals often changes a share by 10 to 60% of itself, and typically moves a centre by 0.1 eV, or by 0.3 for an early metal's d and 0.7 for a metal's p."}, "notes": ["Our DFT code projects the states on free atoms' orbitals, made orthogonal by Löwdin's method, and our own script averages over energy, so counts and shares are approximate.", "A shell's centre is the mean energy of the middle 80% of its filled states, over all its element's atoms, and its marks are the means around their 10% and 90% points. Its count includes its share of the bonds, so a formally empty shell has one too.", "Energies are from the Fermi level, and states are counted down to −12 eV, or −17 for Nb 4d. A shell may have gaps between its marks, so its centre is a mean and needn't be a level. Weight in a distant band can pull a mark far out, and the centre too.", "Densities of states are of both spins, and are converged to about 5%, except beside narrow peaks and in dips. Those at the Fermi level are averaged over about 0.1 eV, so beside a steep edge they take in its tail.", "The rest of the states lies in shells that aren't named, such as most elements' outer s, or in no orbital, as between the atoms. Most metals' empty p shells aren't projected on, so their neighbours' counts and shares take in part of that weight."], "values": {"filled_shells": {"Nb 4d": {"electrons_per_atom": 4.2, "centre_eV": -2.53, "lower_mark_eV": -4.2, "upper_mark_eV": -0.9}, "Mn 3d": {"electrons_per_atom": 5.9, "centre_eV": -1.94, "lower_mark_eV": -3.5, "upper_mark_eV": -0.9}}, "states_at_the_fermi_level_per_eV_per_atom": 0.46, "mean_states_per_eV_per_atom_in_ranges_from_the_fermi_level": {"−1.5 to 0 eV": 1.05, "−0.3 to 0 eV": 0.44, "0 to 0.3 eV": 0.47, "0 to 1.5 eV": 1.33}, "shares_at_the_fermi_level_percent": {"Nb 4d": 52, "Mn 3d": 31, "the rest": 16}, "states_at_the_fermi_level_per_eV_per_atom_of_its_element": {"Nb 4d": 0.39, "Mn 3d": 0.38}}, "structure": {"cell": {"a": 3.088, "c": 12.794}, "sites": [["Nb", "1a", 0, 0, 0], ["Nb", "2g", 0, 0, 0.2367], ["Nb", "2h", 0.5, 0.5, 0.3819], ["Mn", "1b", 0, 0, 0.5], ["Mn", "2h", 0.5, 0.5, 0.1194]], "relaxed_in": "r²SCAN", "starting_structure": "a calculated one from the Alexandria database"}, "ground_state": {"method": "r²SCAN", "program": "our DFT code", "energy_above_hull_meV_per_atom": 87, "magnetic_order": "none"}, "notes_on_the_results": {"notes": ["Within 1.5 eV of the Fermi level the density of states, per eV and atom and averaged over about 0.1 eV, is highest (2.33) at +0.95 eV. Within 1.5 eV of the Fermi level it is lowest (0.44) at −0.10 eV."]}, "run_times": {"this_property": ["Our DFT code, r²SCAN single point with density of states (8 atoms, 432 k-points, 2,646-point k-mesh for the density of states): 16 s on 16 vCPUs (AMD EPYC)."]}}